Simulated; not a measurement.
{"formula": "La2AgAl7", "space_group": "P-4m2", "property": "orbital make-up of the electronic states", "method": {"name": "r²SCAN, with Löwdin's projections of the states", "program": "our DFT code", "known_error": "In our tests on 61 crystals, our DFT code and VASP agreed within 0.05 eV on a centre and 1 point on a share nine times in ten, but another choice of orbitals often changes a share by 10 to 60% of itself, and typically moves a centre by 0.1 eV, or by 0.3 for an early metal's d and 0.7 for a metal's p."}, "notes": ["Our DFT code projects the states on free atoms' orbitals, made orthogonal by Löwdin's method, and our own script averages over energy, so counts and shares are approximate.", "A shell's centre is the mean energy of the middle 80% of its filled states, over all its element's atoms, and its marks are the means around their 10% and 90% points. Its count includes its share of the bonds, so a formally empty shell has one too.", "Energies are from the Fermi level, and states are counted down to −12 eV, or −17 for La 5d and Al 3p. A shell may have gaps between its marks, so its centre is a mean and needn't be a level. Weight in a distant band can pull a mark far out, and the centre too.", "Densities of states are of both spins, and are converged to about 5%, except beside narrow peaks and in dips. Those at the Fermi level are averaged over about 0.1 eV, so beside a steep edge they take in its tail.", "The rest of the states lies in shells that aren't named, such as most elements' outer s, or in no orbital, as between the atoms. Most metals' empty p shells aren't projected on, so their neighbours' counts and shares take in part of that weight.", "The d shell of La is wide enough to take in part of the neighbours' states, so its weight in the filled states and at the Fermi level can be too high.", "The f shell of La is empty in the free atom, so its count is mixed in from other states, and its weight in the filled states and at the Fermi level depends much on the projection."], "caution": "The crystal's structure or ground state is in some doubt; see the notes after the results.", "values": {"filled_shells": {"La 5d": {"electrons_per_atom": 2.3, "centre_eV": -2.42, "lower_mark_eV": -6.4, "upper_mark_eV": -0.6}, "La 4f": {"electrons_per_atom": 0.2, "centre_eV": -1.68, "lower_mark_eV": -4.7, "upper_mark_eV": -0.2}, "Ag 4d": {"electrons_per_atom": 9.7, "centre_eV": -5.76, "lower_mark_eV": -6.6, "upper_mark_eV": -4.6}, "Al 3p": {"electrons_per_atom": 2.2, "centre_eV": -3.32, "lower_mark_eV": -7.1, "upper_mark_eV": -1.1}}, "states_at_the_fermi_level_per_eV_per_atom": 0.27, "mean_states_per_eV_per_atom_in_ranges_from_the_fermi_level": {"−1.5 to 0 eV": 0.34, "−0.3 to 0 eV": 0.19, "0 to 0.3 eV": 0.45, "0 to 1.5 eV": 0.64}, "shares_at_the_fermi_level_percent": {"Al 3p": 43, "La 5d": 29, "La 4f": 8, "Ag 4d": 1, "the rest": 19}, "states_at_the_fermi_level_per_eV_per_atom_of_its_element": {"La 5d": 0.39, "La 4f": 0.11, "Ag 4d": 0.04, "Al 3p": 0.16}}, "structure": {"cell": {"a": 4.37, "c": 11.068}, "sites": [["La", "2g", 0, 0.5, 0.2529], ["Ag", "1a", 0, 0, 0], ["Al", "1b", 0.5, 0.5, 0], ["Al", "1c", 0.5, 0.5, 0.5], ["Al", "1d", 0, 0, 0.5], ["Al", "2g", 0, 0.5, 0.6367], ["Al", "2g", 0, 0.5, 0.8675]], "relaxed_in": "r²SCAN", "starting_structure": "a calculated one from the Open Quantum Materials Database"}, "ground_state": {"method": "r²SCAN", "program": "our DFT code", "energy_above_hull_meV_per_atom": 12, "magnetic_order": "none"}, "notes_on_the_results": {"notes": ["Within 1.5 eV of the Fermi level the density of states, per eV and atom and averaged over about 0.1 eV, is highest (0.90) at the upper end of that range. Within 1.5 eV of the Fermi level it is lowest (0.18) at −0.10 eV.", "The remaining notes are on the crystal's structure and ground state.", "The crystal lies 12 meV per atom above another structure of this formula, one built by analogy with a form of La₂CuAl₇, in space group P4mm."]}, "run_times": {"this_property": ["Our DFT code, r²SCAN single point with density of states (10 atoms, 256 k-points, 1,350-point k-mesh for the density of states): 18 s on 16 vCPUs (AMD EPYC)."]}}